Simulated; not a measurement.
{"formula": "Ba2Ca3Mg2", "space_group": "Cmmm", "property": "surface energy and work function", "of": {"face": "(1 1 0)", "termination": "Ca, with Ba at 0.50 Å beneath it as cut"}, "method": {"name": "r²SCAN on a slab", "program": "dft", "known_error": "In our r²SCAN tests on four faces of Fe and Ni, work functions were 0.25 to 1.0 eV too low, and Fe's mean surface energy matched measurement; other magnets' are untested."}, "notes": ["The slab was started in the crystal's magnetic order, and no other was tried at the face.", "The surface stress is rough: in our test on one face of a metal, it went from 0.8 to 1.9 N/m with the mesh and the thickness.", "The slab is bare and stoichiometric. A learned potential (PET-OMat) chose its cut and starting positions, from which r²SCAN relaxed it. A reconstruction may have been missed, and no other thickness was tried."], "caution": "The crystal's structure or ground state is in some doubt; see the notes after the results.", "structure": {"cell": {"a": 4.237, "b": 34.342, "c": 4.126}, "sites": [["Ba", "4i", 0, 0.1913, 0], ["Ca", "2c", 0.5, 0, 0.5], ["Ca", "4i", 0, 0.0727, 0], ["Mg", "4j", 0, 0.3775, 0.5]], "relaxed_in": "r²SCAN", "starting_structure": "a calculated one from the Alexandria database", "slab": {"atoms": 21, "thickness_A": 12.6, "surface_cell": {"a": 4.13, "b": 17.3, "gamma": 90.0}}}, "values": {"surface_energy_J_per_m2": 0.53, "work_function_eV": 2.77, "tensile_surface_stress_averaged_over_directions_N_per_m": 0.3, "outer_atoms_move_out_from_slab_middle_A": {"Ca": -0.22}}, "ground_state": {"method": "r²SCAN", "program": "dft", "energy_above_hull_meV_per_atom": 43, "magnetic_order": "ferromagnetic", "kind_of_order_is_decided_in_this_method": false}, "notes_on_the_results": {"notes": ["The cut breaks 7.0 Ca–Ca (3.87 to 4.24 Å), 5.6 Ba–Mg (3.78 Å), 5.6 Ca–Mg (3.42 Å) and 4.2 Ba–Ba (4.24 to 4.56 Å) bonds per nm², for the two new faces together.", "The remaining notes are on the crystal's structure and ground state.", "The magnetic order is undecided, since the lowest states are too close to rank with confidence. DFT often gives a metal weak moments that the real one lacks, so this one's may not be real."]}, "run_times": {"this_property": ["The learned potential PET-OMat, first guess at the structure, which DFT may not use (7 atoms): 9 s on 4 vCPUs (Intel Xeon).", "The learned potential PET-OMat, screening and relaxations of candidate slabs, 3 runs (at most 96 atoms): from 35 s (1 face) to 4.6 min (14 faces) on 16 vCPUs, summing to 6.6 min.", "r²SCAN relaxation in a fixed cell, 4 runs (spin-polarised, cell with vacuum): from 27 s (7 atoms, 81 k-points, 4 steps) to 14 min (42 atoms, 18 k-points, 5 steps) on 16 vCPUs, summing to 23 min.", "r²SCAN single point, 8 runs (spin-polarised): from 25 s (7 atoms, 182 k-points, cell with vacuum) to 14 min (21 atoms, 52 k-points, cell with vacuum) on 16 vCPUs (Intel Xeon), summing to 51 min.", "Together these used 21 vCPU-hours.", "These runs were for 4 cuts of its faces together."]}}